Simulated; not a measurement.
{"formula": "CuMg2GaS4", "space_group": "I-42m", "property": "point defect", "of": {"defect": "Ga vacancy"}, "method": {"name": "HSE06 supercell at one k-point, with the atoms held where r²SCAN left them after a search in PBEsol, and corrected for its size", "program": "VASP 6.6.1, with our DFT code for the band gap and the permittivities, and pydefect 0.10.1 for the correction", "known_error": "This sort of defect wasn't checked systematically, but donors' levels deeper than 0.1 eV were 0.3 eV from measured ones on average, and anion vacancies' 0.5 eV."}, "notes": ["Charges from +3 to −3 were calculated, in a supercell of 48 atoms whose images lie 10.3 Å apart. There, at one mean-value k-point, away from Γ, VASP relaxed 35 defect structures with PBEsol, and then, with r²SCAN, the best at each charge that the defect held. A relaxation stops, often at its first step in the second functional, once it is predicted to gain under 4 meV more in the first or 8 meV in the second, and that gain is counted. One that runs out of steps may have up to 50 meV left. The size correction (after Kumagai and Oba) uses a static permittivity of 7.5 to 7.7 by axis.", "At a charge of −1 or above, the vacancy's holes can bond the anions around it in many ways. So further starting structures brought those anions together, or moved one towards the empty site. The most promising new structures, if any, were also relaxed in r²SCAN, and count where it finds them clearly lower. A still lower one isn't ruled out.", "The remaining notes are on the crystal's structure and ground state.", "r²SCAN puts Cu's and Ag's filled d levels too high, so such a compound's gap is typically 0.6 to 1.1 eV too narrow, and can close."], "caution": "Some of these results are doubtful; see the notes after them.", "structure": {"cell": {"a": 5.494, "c": 10.919}, "sites": [["Cu", "2a", 0, 0, 0], ["Mg", "4d", 0, 0.5, 0.25], ["Ga", "2b", 0, 0, 0.5], ["S", "8i", 0.2464, 0.2464, 0.384]], "relaxed_in": "r²SCAN", "starting_structure": "a calculated one, made by putting other elements into a structure from the Materials Project or the Crystallography Open Database and relaxing it with the learned potential PET-OMat"}, "values": {"host_band_gap_eV": 2.96, "stable_charges": null, "transition_levels": [{"charges": "+2/+1", "above_valence_band_eV": null, "below_conduction_band_eV": null}, {"charges": "+1/-1", "above_valence_band_eV": null, "below_conduction_band_eV": null}, {"charges": "-1/-2", "above_valence_band_eV": null, "below_conduction_band_eV": null}, {"charges": "-2/-3", "above_valence_band_eV": 2.05, "below_conduction_band_eV": 0.91}]}, "ground_state": {"method": "r²SCAN", "program": "our DFT code", "energy_above_hull_meV_per_atom": 38, "magnetic_order": "none"}, "notes_on_the_results": {"notes": ["VASP then ran HSE06 on eight of the defect's structures and on the perfect cell, with the atoms held. Those are the states that were stable in r²SCAN or might become so, and the hybrid hasn't tested any other charge. The valence-band top is the perfect cell's highest level, moved by r²SCAN's step from its k-point to the true top, and the gap of 3.0 eV is HSE06's by our DFT code.", "The study in r²SCAN has these doubts. The closed shell at a charge of +1 came out unstable beside a stable open one, from whose structure it wasn't started. So a lower form or spin of it may have been missed, and its energy and levels aren't settled. With the Fermi level at the conduction-band bottom, Mg on Ga's site and a distant vacancy of Mg together may cost less, so there this vacancy may turn into such a pair. The hybrid ran only on its structures, so a level beside a charge of +1 isn't settled here either.", "A hybrid can put a charge's structures and spins in another order than r²SCAN does, and tends to favour bonds between anions. So any other one that r²SCAN had relaxed was to be repeated too, if by r²SCAN's differences of energy it would come within 0.2 eV of being stable in HSE06, or within 0.8 eV where it has more such bonds than r²SCAN's choice. That added one run, at a charge of −1. For the charge of −1, a state with one more such bond and no unpaired electron lies 0.42 eV below the first one that HSE06 ran, and takes its place. r²SCAN had put it 0.47 eV above its own choice.", "The level (−2/−3) lies 2.05 eV above the valence-band top and 0.91 eV below the conduction-band bottom.", "At a charge of −3, its 4 nearest S (at first 2.30 Å away) move about 0.05 Å outwards. At a charge of −2, with one unpaired electron and 80% of the atoms' spin on two Cu and two S, its 4 nearest S (at first 2.30 Å away) move about 0.05 Å outwards. At a charge of −1, its 4 nearest S (at first 2.30 Å away) move by up to 0.1 Å outwards and 0.5 Å inwards, and two S have formed a bond of 2.11 Å. At a charge of +1, one S atom nearby moves 2.9 Å, into the empty site, and then has 3 S at 2.21 to 2.44 Å. At a charge of +2, with one unpaired electron and 68% of the atoms' spin on two S and one Cu, one S atom nearby moves 2.5 Å, into the empty site, and then has 3 S at 2.14 to 2.49 Å.", "At a charge of +3, HSE06 leaves a force of 0.7 eV/Å, net of any in the perfect cell, on an atom of a localised state that misses being stable by 0.35 eV, so that state might gain up to some tenths of an eV by relaxing.", "At a charge of +1 and +2 it has in effect become S on Ga's site beside a vacancy of S. No barrier to that change was calculated, so a plain vacancy may persist, with other levels. Only the nearest neighbours are listed, so longer bonds may be left out.", "The charge −2 is stable by only 0.06 eV, which is within this method's error, so it may not be stable at all. HSE06 often makes so wide a gap too narrow, by a few tenths of an eV or, in the widest, by over 2 eV, so levels may lie further from one edge or both than is given, and one just inside the true gap may be missed.", "Separate calculations, on this crystal or similar ones, suggest that, at a charge of 0, −1, −2 or −3, the vacancy may have a lower structure than this search found, in which an atom of another element has left its own site for the empty one. So the values that this is estimated to change most aren't given, and others may be off by some tenths of an eV. The other values and notes are for the structures that were found, which may persist behind a barrier that wasn't calculated."]}, "run_times": {"this_property": ["Our DFT code, r²SCAN single point (8 atoms, 75 k-points): 9 s on 4 vCPUs (Intel Xeon Platinum 8124M).", "Our DFT code, HSE06 single point with band energies (8 atoms, 75 k-points, bands at 2 k-points): 36 s on 16 vCPUs (AMD EPYC).", "Our DFT code, r²SCAN single point with band energies (8 atoms, 147 k-points, bands at 4 k-points): 6 s on 4 vCPUs (Intel Xeon 6975P-C).", "Our DFT code, r²SCAN DFPT Γ-point phonons, permittivity and Born charges with their ground state (8 atoms, 5×5×5 k-mesh, further k-points of its own for the field's response): 28 s on 16 vCPUs (AMD EPYC).", "pydefect, finite-size charge corrections, 49 runs: 2 to 4 s each on 4 vCPUs (AMD EPYC), summing to 2.4 min.", "Its runs, timed or not, include those on the perfect crystal, and the semilocal search for the defect's structures."]}}